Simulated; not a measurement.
{"formula": "La4Y5", "space_group": "I4/mmm", "property": "orbital make-up of the electronic states", "method": {"name": "r²SCAN, with Löwdin's projections of the states", "program": "our DFT code", "known_error": "In our tests on 61 crystals, our DFT code and VASP agreed within 0.05 eV on a centre and 1 point on a share nine times in ten, but another choice of orbitals often changes a share by 10 to 60% of itself, and typically moves a centre by 0.1 eV, or by 0.3 for an early metal's d and 0.7 for a metal's p."}, "notes": ["Our DFT code projects the states on free atoms' orbitals, made orthogonal by Löwdin's method, and our own script averages over energy, so counts and shares are approximate.", "The remaining notes are on the crystal's structure and ground state.", "r²SCAN can give a metal moments that are too large, or that the real one lacks, and can choose the wrong order."], "caution": "The crystal's structure or ground state is in some doubt; see the notes after the results.", "values": {"filled_shells": null, "shares_at_the_fermi_level_percent": null}, "structure": {"cell": {"a": 11.035, "c": 5.288}, "sites": [["La", "8i", 0.3338, 0, 0], ["Y", "2a", 0, 0, 0], ["Y", "8h", 0.3326, 0.3326, 0]], "relaxed_in": "r²SCAN", "starting_structure": "a calculated one from the Alexandria database"}, "ground_state": {"method": "r²SCAN", "program": "our DFT code", "energy_above_hull_meV_per_atom": 39, "magnetic_order": "ferromagnetic"}, "notes_on_the_results": {"notes": ["A run for this analysis departs from the ground state's: the energy differs by over 25 meV per atom and a moment differs by 0.60 μB. So one of the two isn't converged, or they are in different states. For that reason its figures, which follow, don't count as the crystal's values. Filled states per atom, of the shells that this analysis covers, with their centre, and in brackets their mean energies around the 10% and the 90% mark: La 5d, 2.5 electrons at −0.89 eV (−1.88 to −0.16); La 4f, 0.1 electrons at −0.42 eV (−1.23 to −0.05); Y 4d, 1.9 electrons at −0.73 eV (−1.76 to −0.10). Energies are from the Fermi level, and states are counted down to −12 eV, or −17 for La 5d and Y 4d. A shell may have gaps between its marks, and a little weight in a distant band can pull either one far out. The d shells of La and Y are wide enough to take in part of their neighbours' states, so their counts can be too high. The f shell of La is empty in the free atom, so what is counted in it is mixed in from other states, and depends much on the projection.", "A run for this analysis departs from the ground state's: the energy differs by over 25 meV per atom and a moment differs by 0.60 μB. So one of the two isn't converged, or they are in different states. For that reason its figures, which follow, don't count as the crystal's values. States at the Fermi level, per eV and per atom of each element: La 5d 0.752, La 4f 0.101 and Y 4d 0.929. So the states there are 34% La 5d, 5% La 4f, 53% Y 4d and 9% in other orbitals. The d shells of La and Y are wide enough to take in part of their neighbours' states, so their shares can be too high. The f shell of La is empty in the free atom, so its share depends much on the projection. All the states, of both spins, per eV and atom: 0.981 at the Fermi level. Below it they average 1.875 over 0.3 eV and 1.390 over 1.5 eV, and above it 1.372 and 1.617. Averaged over about 0.1 eV, the curve that gives those means has 1.694 at its own Fermi level, so the figures at the Fermi level depend much on how the states are smeared and sampled. Within 1.5 eV of the Fermi level, and averaged over about 0.1 eV, that density is highest (2.00) at −0.75 eV. It is lowest (0.88) at −1.30 eV.", "The remaining notes are on the crystal's structure and ground state.", "In its magnetic order, a distortion strains the crystal by up to 1.3% and shifts atoms by up to 0.02 Å, which is averaged out in the structure that is given."]}, "run_times": {"this_property": ["Our DFT code, r²SCAN single point with density of states, 4 runs (9 atoms, 14×14×14 k-mesh for the density of states, spin-polarised): from 2.0 min (8×8×8 k-mesh) to 8.0 min (11×11×11 k-mesh) on 16 vCPUs, summing to 21 min."]}}